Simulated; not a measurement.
{"formula": "C5H8BF3N2", "space_group": "P2_1/m", "property": "phonon spectrum", "method": {"name": "harmonic phonons by finite displacements in r²SCAN+rVV10", "program": "Our DFT code for the forces and phonopy 4.13 for the interpolation, with our own scripts for the force constants and sums", "known_error": "In our tests of r²SCAN, 11 of 136 crystals with a measured structure had an imaginary mode, and in 7 crystals whose lowest mode was at 20i to 73i cm⁻¹, VASP's lay within 9 cm⁻¹ of it."}, "notes": ["The LO–TO splitting is from Born charges and ε∞ found by perturbation theory in our DFT code with r²SCAN.", "The optical frequencies at Γ are without the shift of the longitudinal modes.", "The zone's boundary is listed only where a wave doubles the cell.", "The low modes, which move whole molecules or free atoms against one another, weren't tested against measurement.", "A negative frequency is an imaginary one.", "Wavevectors q are in the reciprocal axes of the conventional cell.", "The remaining notes are on the crystal's structure and ground state.", "In a crystal of molecules, the gap in r²SCAN+rVV10 was typically 35 to 45% narrower than by G₀W₀ in our tests."], "caution": "Some of these results are doubtful; see the notes after them.", "structure": {"cell": {"a": 7.045, "b": 6.638, "c": 7.396, "beta": 104.91}, "sites": [["C", "2e", 0.0621, 0.25, 0.4021], ["C", "2e", 0.2166, 0.25, 0.5558], ["C", "2e", 0.261, 0.25, 0.9023], ["C", "2e", 0.6954, 0.25, 0.3457], ["C", "2e", 0.9424, 0.25, 0.6542], ["H", "2e", 0.0558, 0.25, 0.2553], ["H", "2e", 0.3725, 0.25, 0.5707], ["H", "2e", 0.4137, 0.25, 0.8965], ["H", "2e", 0.7047, 0.25, 0.2012], ["H", "4f", 0.2311, 0.1161, 0.9753], ["H", "4f", 0.3825, 0.6163, 0.6276], ["B", "2e", 0.7829, 0.25, 0.7791], ["N", "2e", 0.14, 0.25, 0.7093], ["N", "2e", 0.8952, 0.25, 0.4657], ["F", "2e", 0.8776, 0.25, 0.9705], ["F", "4f", 0.3375, 0.5781, 0.2638]], "relaxed_in": "r²SCAN+rVV10", "starting_structure": "a measured one from the Crystallography Open Database"}, "values": {"has_imaginary_modes": null, "highest_frequency_cm-1": 3297, "optical_frequencies_at_gamma_cm-1": [-9, 28, 52, 53, 59, 68, 69, 72, 92, 96, 104, 106, 124, 147, 157, 158, 164, 171, 175, 191, 218, 276, 278, 285, 287, 288, 306, 330, 337, 358, 360, 445, 445, 468, 470, 524, 526, 606, 613, 642, 643, 663, 669, 717, 726, 758, 758, 775, 782, 871, 876, 949, 952, 1012, 1027, 1047, 1048, 1051, 1058, 1061, 1066, 1107, 1111, 1116, 1118, 1135, 1137, 1145, 1149, 1228, 1232, 1256, 1258, 1364, 1364, 1372, 1374, 1421, 1428, 1453, 1457, 1467, 1468, 1470, 1473, 1480, 1491, 1503, 1503, 1512, 1516, 1524, 1524, 1601, 1602, 3063, 3063, 3069, 3069, 3151, 3152, 3157, 3157, 3160, 3160, 3163, 3165, 3278, 3278, 3294, 3295], "highest_longitudinal_frequency_at_gamma_cm-1": 3296, "frequencies_at_zone_boundary_cm-1": {"q = (1/2, 0, 0)": [13, 35, 36, 42, 46, 64, 68, 69, 74, 84, 85, 86, 90, 96, 105, 110, 142, 159, 160, 161, 178, 178, 196, 214, 269, 270, 286, 287, 288, 307, 331, 338, 357, 358, 444, 447, 468, 469, 528, 528, 607, 608, 641, 642, 665, 666, 717, 725, 759, 763, 775, 784, 873, 874, 959, 962, 1015, 1022, 1044, 1048, 1053, 1054, 1070, 1072, 1105, 1107, 1123, 1129, 1137, 1140, 1144, 1145, 1227, 1230, 1256, 1258, 1363, 1364, 1373, 1373, 1424, 1431, 1449, 1451, 1468, 1468, 1472, 1472, 1480, 1490, 1506, 1508, 1514, 1519, 1521, 1522, 1601, 1602, 3063, 3063, 3069, 3069, 3151, 3152, 3156, 3157, 3160, 3161, 3163, 3164, 3278, 3279, 3294, 3296], "q = (0, 0, 1/2)": [28, 31, 38, 42, 46, 57, 62, 64, 76, 81, 86, 90, 94, 94, 100, 123, 148, 157, 169, 170, 172, 173, 193, 217, 268, 271, 278, 281, 286, 306, 330, 338, 359, 362, 441, 442, 468, 471, 532, 532, 607, 608, 641, 642, 662, 666, 717, 726, 759, 761, 775, 782, 871, 876, 951, 959, 1017, 1022, 1040, 1048, 1050, 1056, 1071, 1088, 1105, 1107, 1127, 1128, 1138, 1139, 1142, 1147, 1228, 1229, 1252, 1257, 1362, 1364, 1374, 1375, 1423, 1429, 1449, 1452, 1465, 1469, 1470, 1472, 1480, 1493, 1507, 1508, 1517, 1517, 1522, 1522, 1600, 1602, 3063, 3063, 3069, 3070, 3152, 3152, 3157, 3157, 3160, 3160, 3164, 3164, 3279, 3279, 3294, 3295], "q = (1/2, 0, 1/2)": [28, 36, 44, 45, 50, 55, 58, 61, 80, 87, 90, 93, 93, 102, 107, 109, 142, 166, 169, 171, 172, 176, 200, 214, 268, 271, 272, 274, 285, 307, 331, 338, 360, 360, 440, 441, 468, 469, 532, 532, 607, 616, 641, 641, 664, 665, 717, 725, 758, 758, 775, 784, 873, 874, 952, 980, 1015, 1023, 1039, 1044, 1057, 1058, 1070, 1074, 1111, 1114, 1120, 1120, 1135, 1136, 1146, 1147, 1231, 1231, 1251, 1252, 1363, 1364, 1372, 1374, 1421, 1430, 1453, 1453, 1470, 1470, 1472, 1472, 1480, 1493, 1506, 1507, 1513, 1515, 1517, 1524, 1603, 1604, 3063, 3063, 3068, 3070, 3151, 3152, 3156, 3157, 3160, 3161, 3164, 3164, 3278, 3278, 3295, 3297], "q = (0, 1/2, 0)": [32, 32, 40, 40, 46, 46, 61, 61, 69, 69, 94, 94, 107, 107, 121, 121, 155, 155, 159, 159, 166, 166, 203, 203, 277, 277, 287, 287, 294, 294, 334, 334, 359, 359, 445, 445, 470, 470, 525, 525, 609, 609, 642, 642, 665, 665, 723, 723, 758, 758, 782, 782, 873, 873, 950, 950, 1039, 1039, 1049, 1049, 1055, 1055, 1062, 1062, 1109, 1109, 1116, 1116, 1136, 1136, 1147, 1147, 1230, 1230, 1257, 1257, 1364, 1364, 1373, 1373, 1424, 1424, 1454, 1454, 1466, 1466, 1476, 1476, 1483, 1483, 1503, 1503, 1514, 1514, 1525, 1525, 1601, 1601, 3063, 3063, 3069, 3069, 3152, 3152, 3157, 3157, 3160, 3160, 3164, 3164, 3278, 3278, 3295, 3295], "q = (1/2, 1/2, 1/2)": [34, 34, 53, 53, 60, 60, 68, 68, 90, 90, 94, 94, 97, 97, 132, 132, 156, 156, 158, 158, 172, 172, 200, 200, 269, 269, 273, 273, 295, 295, 335, 335, 360, 360, 440, 440, 470, 470, 532, 532, 611, 611, 641, 641, 664, 664, 722, 722, 758, 758, 781, 781, 874, 874, 959, 959, 1027, 1027, 1041, 1041, 1059, 1059, 1068, 1068, 1112, 1112, 1119, 1119, 1136, 1136, 1147, 1147, 1231, 1231, 1252, 1252, 1364, 1364, 1373, 1373, 1424, 1424, 1452, 1452, 1469, 1469, 1474, 1474, 1485, 1485, 1508, 1508, 1514, 1514, 1518, 1518, 1603, 1603, 3063, 3063, 3069, 3069, 3152, 3152, 3157, 3157, 3160, 3160, 3164, 3164, 3278, 3278, 3295, 3295], "q = (0, 1/2, 1/2)": [43, 43, 49, 49, 53, 53, 71, 71, 81, 81, 95, 95, 98, 98, 121, 121, 155, 155, 162, 162, 171, 171, 201, 201, 269, 269, 279, 279, 295, 295, 335, 335, 360, 360, 441, 441, 470, 470, 532, 532, 607, 607, 642, 642, 663, 663, 723, 723, 759, 759, 781, 781, 874, 874, 952, 952, 1022, 1022, 1046, 1046, 1053, 1053, 1075, 1075, 1107, 1107, 1127, 1127, 1139, 1139, 1145, 1145, 1228, 1228, 1254, 1254, 1363, 1363, 1374, 1374, 1425, 1425, 1449, 1449, 1466, 1466, 1474, 1474, 1484, 1484, 1508, 1508, 1518, 1518, 1522, 1522, 1601, 1601, 3063, 3063, 3069, 3069, 3152, 3152, 3157, 3157, 3160, 3160, 3164, 3164, 3279, 3279, 3294, 3294], "q = (1/2, 1/2, 0)": [43, 43, 50, 50, 59, 59, 76, 76, 82, 82, 87, 87, 95, 95, 127, 127, 157, 157, 157, 157, 166, 166, 200, 200, 269, 269, 287, 287, 296, 296, 334, 334, 357, 357, 445, 445, 470, 470, 528, 528, 607, 607, 641, 641, 665, 665, 722, 722, 760, 760, 782, 782, 873, 873, 955, 955, 1023, 1023, 1047, 1047, 1055, 1055, 1071, 1071, 1106, 1106, 1125, 1125, 1139, 1139, 1144, 1144, 1228, 1228, 1256, 1256, 1364, 1364, 1373, 1373, 1426, 1426, 1449, 1449, 1465, 1465, 1476, 1476, 1484, 1484, 1508, 1508, 1515, 1515, 1521, 1521, 1601, 1601, 3063, 3063, 3069, 3069, 3152, 3152, 3157, 3157, 3160, 3160, 3164, 3164, 3279, 3279, 3294, 3294]}, "dispersion_cm-1": {"(ζ, 0, 0)": {"ζ = 0": [-9, 0, 0, 0, 28, 52, 53, 59, 68, 69, 72, 92, 96, 106, 108, 124, 147, "…", 3165, 3278, 3279, 3294, 3296], "ζ = 1/6*": [-14, 14, 21, 33, 39, 50, 55, 60, 70, 72, 74, 92, 94, 104, 106, "…", 3165, 3278, 3279, 3294, 3296], "ζ = 1/4*": [-12, 22, 27, 37, 48, 55, 58, 62, 71, 72, 79, 91, 93, 103, 103, "…", 3165, 3278, 3279, 3294, 3296], "ζ = 1/2": [13, 35, 36, 42, 46, 64, 68, 69, 74, 84, 85, 86, 90, 96, 105, "…", 3164, 3278, 3279, 3294, 3296]}, "(0, ζ, 0)": {"ζ = 0": [-9, 0, 0, 0, 28, 52, 56, 59, 68, 69, 80, 92, 96, 104, 111, 124, 147, "…", 3165, 3278, 3278, 3294, 3295], "ζ = 1/12*": [-12, 6, 15, 17, 29, 52, 54, 60, 67, 69, 81, 93, 96, 104, 111, "…", 3165, 3278, 3278, 3294, 3295], "ζ = 1/4*": [11, 20, 37, 38, 41, 47, 55, 61, 65, 70, 90, 94, 96, 104, 111, "…", 3164, 3278, 3278, 3294, 3295], "ζ = 1/2": [32, 32, 40, 40, 46, 46, 61, 61, 69, 69, 94, 94, 107, 107, 121, 121, 155, 155, 159, 159, 166, 166, 203, 203, 277, 277, 287, 287, 294, 294, "…", 3157, 3157, 3160, 3160, 3164, 3164, 3278, 3278, 3295, 3295]}, "(0, 0, ζ)": {"ζ = 0": [-9, 0, 0, 0, 28, 52, 53, 59, 68, 69, 72, 92, 96, 106, 110, 124, 147, "…", 3165, 3278, 3279, 3294, 3295], "ζ = 1/12*": [-12, 8, 12, 19, 30, 50, 54, 62, 67, 68, 74, 92, 95, 106, 109, "…", 3165, 3278, 3279, 3294, 3295], "ζ = 1/4*": [10, 24, 24, 40, 47, 55, 55, 63, 66, 76, 78, 92, 93, 101, 104, "…", 3164, 3278, 3279, 3294, 3295], "ζ = 1/2": [28, 31, 38, 42, 46, 57, 62, 64, 76, 81, 86, 90, 94, 94, 100, "…", 3164, 3279, 3279, 3295, 3295]}}, "density_of_states": {"bin_width_cm-1": 200, "percent_of_modes": [20, 10, 5, 11, 4, 14, 7, 14, 2, 0, 0, 0, 0, 0, 0, 11, 4], "percent_imaginary": "<0.1"}, "mean_frequency_cm-1": null, "zero_point_energy_meV_per_atom": null, "vibrational_entropy_J_per_K_mol_atoms": null, "isochoric_heat_capacity_J_per_K_mol_atoms": null}, "ground_state": {"method": "r²SCAN+rVV10", "program": "our DFT code", "energy_above_hull_meV_per_atom": 183, "magnetic_order": "none"}, "notes_on_the_results": {"notes": ["The force constants are from frozen waves at 8 distinct wavevectors, on a superlattice that is at least 13 Å across. One more wave was calculated, where the interpolation was imaginary. One further wave was calculated apart, and the interpolation doesn't use it.", "It isn't settled whether any mode is imaginary. The lowest calculated mode is 13i cm⁻¹ at q = (1/5, 0, 0). That mode's stiffness is within the calculation's noise of zero. It has 39% of its kinetic energy on C, 29% on F and 18% on H, and moves the atoms mostly along b. H moves furthest.", "The sums over the modes don't count as values, since they need every mode to be real, which is in doubt. With every imaginary mode taken as a real one of the same size, the sums over the zone give a mean frequency of 1105 cm⁻¹, a zero-point energy of 205.5 meV per atom, and at 298 K an entropy of 12.3 and a heat capacity of 9.9 J/(K·mol of atoms). The lowest gap in the spectrum runs from 178 to 191 cm⁻¹.", "The dispersion's lines are in the reciprocal axes of the conventional cell, and run from Γ up to the wave that doubles the primitive cell. A point with * is interpolated, which is least sure for the lowest branches, and can make a real mode imaginary. At ζ = 0 the longitudinal modes have their shift for that direction. A mode with * that lies below the lowest calculated one may be the interpolation's own error. Here the interpolation may well make the lowest modes too soft. Only the lowest and the highest modes are listed, and … stands for the rest.", "The remaining notes are on the crystal's structure and ground state.", "Its volume ends 6% smaller than in the measured structure from which it began. The calculation leaves out thermal and zero-point expansion."]}, "run_times": {"this_property": ["Our DFT code, r²SCAN+rVV10 single point, 358 runs: from 4 s (38 atoms, 32 k-points) to 2.0 min (228 atoms, 10 k-points) on 16 vCPUs, summing to 2.7 h.", "Our DFT code, r²SCAN DFPT permittivity and Born charges with their ground state (38 atoms, 30 k-points, further k-points of its own for the field's response): 20 s on 16 vCPUs (Intel Xeon).", "phonopy, phonon spectrum and thermal properties from given force constants (38 atoms): 20 s on 4 vCPUs (AMD EPYC).", "phonopy, phonon density of states from given force constants (38 atoms): 5 s on 4 vCPUs (AMD EPYC).", "phonopy, phonon dispersion from given force constants (38 atoms): 2 s on 4 vCPUs (AMD EPYC).", "Together these used 43 vCPU-hours."]}}